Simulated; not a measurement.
{"formula": "PdPt3", "space_group": "Cmmm", "property": "optical response and colour of a metal", "method": {"name": "r²SCAN", "program": "dft", "known_error": "In our tests on 21 metals, its reflectance near 633 nm missed the measured one by 4 percentage points in the median, but by 19 to 28 in copper, TiN and AuAl₂, and in an earlier test by 38 in VN."}, "notes": ["The spectrum is that of independent particles, without local fields or spin–orbit coupling. The free electrons' damping isn't calculated, but taken as 0.1 eV. The transitions between bands are smeared by 0.1 eV, and their lifetimes, which would smooth peaks and dips, are left out.", "A reflectance is a flat surface's at normal incidence, and the colour is that of its mirror reflection in daylight. They and ε are means over polarisations. The film is free-standing and has that mean ε, and the sunlight is AM1.5G. The sphere is far smaller than the wavelength, and a value for a range is a mean over photon energy.", "These are the figures of the magnetic order that is given, and can change much with that order. The plasma energy and colour can be far off if the moments are false.", "The lowest plasmon is taken as the first energy at which ε₁ rises through zero with an ε₂ under 2, or under 5 if that zero is sharp."], "caution": "The crystal's structure or ground state is in some doubt; see the notes after the results.", "values": {"unscreened_plasma_energy_of_free_electrons_eV": 7.68, "least_unscreened_plasma_energy_over_polarisations_eV": 7.49, "polarisation_of_plasmon_and_onset": "none, as they are those of the mean ε", "lowest_plasmon_eV": null, "interband_onset_eV": null, "reflectance_percent": {"450 nm": 71, "550 nm": 77, "633 nm": 79, "650 nm": 79}, "permittivity_at_633_nm": {"ε1": -25, "ε2": 21}, "interband_ε2": {"0.5 eV": 105, "0.75 eV": 65, "1 eV": 48, "1.25 eV": 37, "1.5 eV": 28, "2 eV": 20, "3 eV": 11, "5 eV": 4.3}, "plasmonic_quality_−ε1/ε2_at_633_nm": 1.2, "colour_CIELAB": {"L*": 90, "a*": 0, "b*": 4, "C*": 4}, "sunlight_absorbed_by_an_opaque_piece_percent": 19, "daylight_through_a_10_nm_film_percent": 18, "width_of_hyperbolic_range_eV": 0.0, "absorption_of_a_small_sphere_in_water_um2_per_um3": {"400 to 700 nm": 11, "700 to 1350 nm": 1.9}, "mean_interband_ε2_from_800_to_2500_nm": 52}, "structure": {"cell": {"a": 5.571, "b": 7.857, "c": 2.773}, "sites": [["Pd", "2a", 0, 0, 0], ["Pt", "2b", 0.5, 0, 0], ["Pt", "4f", 0.25, 0.25, 0.5]], "relaxed_in": "r²SCAN", "starting_structure": "a calculated one from the Alexandria database"}, "ground_state": {"method": "r²SCAN", "program": "dft", "energy_above_hull_meV_per_atom": 0, "magnetic_order": "ferromagnetic", "kind_of_order_is_decided_in_this_method": false}, "notes_on_the_results": {"notes": ["The free electrons' plasma energy is 7.68 eV (7.5 along a, 7.6 along b and 8.0 along c). The mean ε₁ first rises through zero at 6.27 eV, but with an ε₂ of 3.3 that is too damped to count as a plasmon. With such a loss a zero counts only if its width is under a fifth of its energy, and this one's width is 3.68 eV. The mean ε has no plasmon up to 24 eV.", "The mean ε₂ of the transitions between bands is already over 1 at 0.3 eV, the lowest energy that is looked at, so no onset is given.", "The absorption of a small sphere of it in water has no strong, clear peak between 0.5 and 5 eV, but rises to 121 μm² per μm³ by 5 eV. The sphere's plasmon needs ε₁ near −3.5 and a small ε₂.", "From 6.20 eV to 6.37 eV, ε₁ is negative for one polarisation and positive for another. But to count as hyperbolic it has to be larger in size than ε₂ in both, and no such range is 0.05 eV wide. Within that stretch it comes nearest at 6.28 eV, where ε is 0.14 + 3.3i along a, −0.12 + 3.4i along b and 0.05 + 3.2i along c.", "The remaining notes are on the crystal's structure and ground state.", "The magnetic order is undecided, since the lowest states are too close to rank with confidence. DFT often gives a metal weak moments that the real one lacks, so this one's may not be real.", "The moments vanish in a run with spin–orbit coupling, so the magnetic order that is given may exist only without it."]}, "run_times": {"this_property": ["r²SCAN single point with independent-particle optics (4 atoms, 3,264 k-points, 1,632-point k-mesh for the optics, 79 bands, k·p interpolation between the k-points, spin-polarised): 1.7 min on 16 vCPUs (Intel Xeon)."]}}